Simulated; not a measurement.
{"formula": "AgSnF6", "space_group": "P-1", "property": "refractive index and optical absorption", "method": {"name": "r²SCAN by independent particles, moved to HSE06's gap, without excitons, local fields, phonons or spin–orbit coupling", "program": "dft", "known_error": "We have no test on magnets, and in our tests on 54 other crystals with direct gaps over 1.2 eV, it missed the refractive index measured below the gap by 3% on average."}, "notes": ["The onsets share the error of HSE06's gap. We have no test on such magnets, and in our tests on 44 magnetic insulators of 3d metals HSE06 missed the measured gap by 0.7 eV on average.", "The remaining notes are on the crystal's structure and ground state.", "r²SCAN can choose the wrong magnetic order, or give one to a crystal that really has none."], "caution": "Some of these results are doubtful; see the notes after them.", "structure": {"cell": {"a": 5.149, "b": 5.177, "c": 5.634, "alpha": 65.56, "beta": 88.91, "gamma": 60.87}, "sites": [["Ag", "1a", 0, 0, 0], ["Sn", "1f", 0.5, 0, 0.5], ["F", "2i", 0.1235, 0.1353, 0.2655], ["F", "2i", 0.2486, 0.1652, 0.7378], ["F", "2i", 0.4369, 0.4367, 0.2791]], "relaxed_in": "r²SCAN", "starting_structure": "a measured one from the Crystallography Open Database"}, "values": {"refractive_index_at_long_wavelengths": 1.58, "electronic_permittivity": 2.49, "refractive_index_at_589_nm": 1.62, "refractive_index_at_589_nm_by_polarisation": {"at 57° from b": 1.52, "at 29° from a": 1.65, "at 21° from c": 1.68}, "birefringence_at_long_wavelengths": 0.135, "birefringence_at_589_nm": 0.166, "abbe_number": 14, "onset_of_direct_absorption_at_1_per_μm_eV": 2.97, "onset_above_band_gap_eV": 0.09, "onset_of_direct_absorption_at_10_per_μm_eV": 3.0, "direct_absorption_at_589_nm_per_μm": 0, "efficiency_of_an_ideal_solar_cell_0.5_μm_thick_by_direct_absorption_percent": 3.4}, "ground_state": {"method": "r²SCAN", "program": "dft", "energy_above_hull_meV_per_atom": 0, "magnetic_order": "antiferromagnetic"}, "notes_on_the_results": {"notes": ["Every transition is moved up by 1.89 eV, which makes the least direct gap 2.97 eV, as in HSE06. The band gap in HSE06 is 2.88 eV, and without phonons nothing is absorbed between the two.", "The transition across r²SCAN's least direct gap is weak: its Kane energy 2|p|²/m is 0.03 eV, as a mean over polarisations. No transition at that point up to 3.0 eV higher has a mean Kane energy of 1 eV. But absorption is strong just above that gap, so the transition across the least direct gap doesn't describe the edge.", "Some polarisation reaches 1 per μm at 2.97 eV, and at 3.35 eV all of them do, a spread of 0.37 eV.", "Up to 10 eV, the mean ε₂, smoothed, has peaks of 0.59 at 3.4 eV, 1.1 at 4.9 eV, 1.7 at 5.6 eV and 0.96 at 8.3 eV.", "Sunlight (AM1.5G) offers 2.5 mA/cm² above the band gap of 2.88 eV, of which a film 500 nm thick on a mirror, with no reflection at its front, absorbs 1.5. With only the radiative loss of a perfect absorber with that gap, a film's efficiency would be 3.4%. That is as uncertain as the absorption near the edge.", "The shift exceeds the gap that it corrects, so the strength of the absorption near the edge is uncertain. Where that absorption is strong, the index is uncertain too, even at long wavelengths. In a magnet one shift for all transitions is crude, and those within an ion's own shell, which colour many such crystals, are missing.", "The remaining notes are on the crystal's structure and ground state.", "Without a U, the gap in r²SCAN of a compound with moments on an open d shell can be several times too narrow."]}, "run_times": {"this_property": ["HSE06 single point with band energies (16 atoms, 32 k-points, bands at 2 k-points, spin-polarised): 3.1 min on 16 vCPUs (AMD EPYC).", "r²SCAN single point with independent-particle optics, 2 runs (16 atoms, 168 k-points, spin-polarised): 43 s (1 k-point for the optics, 22 empty bands) and 5.1 min (50 empty bands) on 16 vCPUs (AMD EPYC).", "Together these used 2.4 vCPU-hours."]}}